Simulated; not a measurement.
{"formula": "Zn7P10", "space_group": "Fdd2", "property": "dielectric response", "method": {"name": "r²SCAN perturbation theory, at 0 K", "program": "dft", "known_error": "In our tests against measurements, in r²SCAN, electronic permittivities of main-group and closed-shell compounds were typically 4% too high (65 crystals), and static ones under 20 were 4% off (85, mostly measured at room temperature)."}, "notes": ["The indices and the reflectance, at normal incidence, hold well below the gap and above the vibrations, and the polarisability is by Clausius and Mossotti's relation. A single permittivity is a mean over directions, and the single index and the reflectance follow from the mean electronic permittivity. The principal indices are listed lowest first, and the birefringence is their spread.", "Tensors have x along a and y in the plane of a and b, and a Born tensor is that of the atom at its site's listed position, with a row for each direction of the field. An element's sites are numbered in the structure's order.", "The listed frequencies are harmonic, at Γ and transverse, with each degenerate set given once. Stability away from Γ wasn't calculated.", "The static permittivity is for a cell that keeps its shape, so it leaves out any part from a piezoelectric strain.", "The remaining notes are on the crystal's structure and ground state.", "The gap in r²SCAN is typically 20 to 30% too narrow, by our tests."], "caution": "Some of these results are doubtful; see the notes after them.", "structure": {"cell": {"a": 21.507, "b": 26.074, "c": 4.36}, "sites": [["Zn", "8a", 0, 0, 0], ["Zn", "16b", 0.0002, 0.2019, 0.4709], ["Zn", "16b", 0.1117, 0.2896, 0.6666], ["Zn", "16b", 0.1204, 0.4226, 0.2698], ["P", "16b", 0.036, 0.1376, 0.821], ["P", "16b", 0.0416, 0.0611, 0.6375], ["P", "16b", 0.0439, 0.4402, 0.8615], ["P", "16b", 0.0497, 0.3696, 0.5967], ["P", "16b", 0.0798, 0.2482, 0.2149]], "relaxed_in": "r²SCAN", "starting_structure": "a calculated one from the Materials Cloud three-dimensional crystals database, as copied in the data set Massive Atomic Diversity"}, "values": {"static_permittivity": 18.7, "electronic_permittivity": 12.0, "ionic_permittivity": 6.68, "refractive_index": 3.47, "principal_refractive_indices": [3.383, 3.459, 3.563], "birefringence": 0.18, "reflectance_below_the_gap": 0.305, "electronic_polarisability_Å3_per_formula_unit": 57.4, "static_permittivity_tensor": [[18.4, 0, 0], [0, 20.2, 0], [0, 0, 17.6]], "electronic_permittivity_tensor": [[11.4, 0, 0], [0, 12.7, 0], [0, 0, 12.0]], "born_charges_e": [{"site": "Zn1", "mean": 1.77, "tensor": [[0.93, -0.13, 0], [-0.06, 2.33, 0], [0, 0, 2.06]]}, {"site": "Zn2", "mean": 1.82, "tensor": [[1.62, 0.09, -0.47], [0.18, 2.25, 0.2], [-0.4, 0.16, 1.59]]}, {"site": "Zn3", "mean": 2.13, "tensor": [[2.11, -0.14, 0.11], [-0.25, 2.0, -0.14], [0.12, -0.1, 2.27]]}, {"site": "Zn4", "mean": 2.0, "tensor": [[2.6, 0.38, 0.03], [0.28, 1.76, 0.14], [-0.09, 0, 1.65]]}, {"site": "P1", "mean": -0.92, "tensor": [[-1.15, -0.01, -0.04], [0.08, -0.92, 0.54], [-0.21, 0.41, -0.7]]}, {"site": "P2", "mean": -0.91, "tensor": [[-0.87, -0.14, 0.24], [-0.35, -0.84, 0.27], [0.24, 0.08, -1.01]]}, {"site": "P3", "mean": -1.05, "tensor": [[-0.94, 0.32, -0.8], [0.45, -1.17, 0.52], [-0.7, 0.29, -1.04]]}, {"site": "P4", "mean": -1.22, "tensor": [[-1.31, -0.24, 0.48], [-0.14, -1.48, 0.89], [0.69, 0.97, -0.87]]}, {"site": "P5", "mean": -2.73, "tensor": [[-2.53, 0.14, 0.12], [0.25, -2.76, 0.25], [0.3, 0.24, -2.91]]}], "infrared_active_frequencies_cm-1": [48, 52, 68, 71, 77, 77, 79, 81, 84, 87, 87, 92, 96, 102, 106, 108, 108, 112, 114, 114, 118, 124, 125, 134, 141, 146, 159, 161, 167, 170, 174, 174, 192, 206, 208, 215, 220, 221, 225, 229, 242, 271, 275, 278, 285, 285, 291, 304, 306, 307, 315, 315, 316, 316, 327, 328, 337, 338, 344, 349, 357, 357, 422, 426, 428, 448, 449, 451, 468, 469, 477, 493, 493, 496], "permittivity_that_each_adds": [0.88, 0.88, 0.0, 0.0, 0.0, 0.2, 0.41, 0.72, 0.02, 0.05, 0.01, 0.01, 0.02, 0.02, 0.0, 0.15, 0.04, 0.0, 0.1, 0.0, 0.0, 0.0, 0.0, 0.01, 0.04, 0.07, 0.01, 0.03, 0.05, 0.14, 0.02, 0.09, 0.15, 0.14, 0.44, 0.02, 0.48, 0.01, 0.02, 0.1, 0.14, 0.14, 0.05, 0.18, 0.01, 0.04, 0.1, 0.01, 0.04, 0.22, 0.01, 0.04, 0.01, 0.02, 0.0, 0.0, 0.13, 0.16, 0.0, 0.02, 0.0, 0.0, 0.0, 0.0, 0.0, 0.0, 0.0, 0.0, 0.0, 0.0, 0.0, 0.0, 0.0, 0.0], "other_optical_frequencies_cm-1": [68, 70, 78, 88, 103, 111, 117, 125, 139, 159, 169, 192, 221, 240, 281, 295, 312, 319, 328, 337, 349, 426, 453, 475, 495], "highest_polar_longitudinal_frequency_cm-1": 496}, "ground_state": {"method": "r²SCAN", "program": "dft", "energy_above_hull_meV_per_atom": 71, "magnetic_order": "none"}, "notes_on_the_results": {"notes": ["The k-mesh may be coarse for the vibrations. It wasn't refined further, since a small error in their forces would change the static permittivity by under 4%.", "Of the 6.68 that the ions add to the mean permittivity, 0.88 comes from the vibration at 52 cm⁻¹ (kinetic energy 91% Zn), 0.88 from that at 48 cm⁻¹ (93% Zn) and 0.72 from that at 81 cm⁻¹ (83% Zn and 17% P). The polar vibrations' mean frequency, weighted by what each adds and taken over inverse squares, is 81 cm⁻¹.", "The lowest optical vibration's kinetic energy is 93% Zn, and the highest one's 99% P."]}, "run_times": {"this_property": ["r²SCAN DFPT Γ-point phonons, permittivity and Born charges with their ground state (34 atoms, 36 k-points, 243-point k-mesh for the density and further k-points of its own for the field's response): 6.6 min on 16 vCPUs (AMD EPYC)."]}}